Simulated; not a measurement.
{"material": "Ta₃Au on Si(001)", "family": "metallic compounds on silicon and germanium", "design": {"semiconductor": "Si", "face": "(001)", "contact": "Ta3Au"}, "name": "Ta₃Au on Si(001)", "semiconductor": "Si", "semiconductor_face": "(001)", "contact": "Ta3Au", "contact_structure": "relaxed from COD 1510309", "contact_space_group": "Pm-3n", "spin": "none, so any magnetic order is left out", "terminating_element": null, "segregated_element": null, "method": "Periodic cells of alternating semiconductor and contact, each with two interfaces and its own orientation of the contact, which takes the strain. The learned potential PET-MAD chose each cell's endings and arrangement. Our DFT code then relaxed all but the semiconductor's middle in r²SCAN (PAW, 480 eV). A barrier joins r²SCAN's Fermi level to the bulk's HSE06 band edges through the electrostatic potential in that middle, with spin–orbit coupling in the valence edge. It and the interface energy are means of the cell's two interfaces. The interface energy is against the bulk semiconductor and the strained contact, whose strain energy is the learned potential's, at the chemical potentials given, which are in the middle of any range that is left free, and against the pure element for any added atoms. That with no reservoir has each cell at the potentials that favour it least, of those that the two crystals allow. A relaxation has settled once its forces are under 0.12 eV/Å and the next step promises under 0.03 eV, or once they are under 0.35 eV/Å and two steps have gained under 0.03 eV.", "check_against_measurements": {"summary": "This method failed its comparison with measurements on such contacts. Against published barriers of 12 compound contacts on Si and Ge, half of them sputtered nitrides and most with one reading, it was 0.30 eV off (root mean square). The difference between two contacts was 0.36 eV off, which is worse than the 0.26 eV of predicting none, and had the right sign in only 7 of 18 pairs that differ by 0.2 eV or more. Three of the nitrides, including the worst miss, had an amorphous layer at the interface, which the calculation lacks, but it fails without them too. SiGe and interface energies are unchecked. So these values are this method's, and aren't known to be a real contact's.", "properties": {}}, "notes": ["every interface is clean and at 0 K; the search lets the outer 3 to 4 Å of each crystal mix, which for a reactive metal can take up most or all of the contact, as that may be only 11 Å thick", "the search is short and can miss the lowest arrangement, and the barriers have no image lowering or band bending", "the k-mesh is shifted to leave out the zone's centre, so states at a band's very edge aren't sampled; a negative barrier means that the Fermi level lies in the band, and its size is rough", "VASP supplied the band edges' small steps from the k-mesh to the true extrema, and the spin–orbit shift"], "caution": "Some of these results are doubtful; see the notes after them.", "electron_barrier_eV": 0.27, "hole_barrier_eV": 0.85, "hse06_band_gap_eV": 1.12, "interface_energy_J_per_m2": 0.51, "interface_energy_with_no_reservoir_J_per_m2": 0.53, "values_are": "means over the cells", "cells_without_a_result": 0, "barrier_standard_error_eV": 0.11, "barrier_standard_error_is": "from the difference between a cell's two interfaces", "chemical_potentials_against_the_elements_eV": {"Si": 0.0, "Ta": -0.04, "Au": -0.12}, "cells": [{"contact_face": "(100)", "contact_strains_percent": [4.4, 4.4], "area_angstrom2": 59.2, "formula": "Au9Si64Ta32", "electron_barrier_eV": 0.16, "hole_barrier_eV": 0.96, "interface_energy_J_per_m2": 0.43, "rough_electron_barriers_at_the_semiconductors_upper_and_lower_faces_from_the_field_in_its_middle_eV": [0.38, -0.05], "depth_of_the_deepest_atom_whose_bonding_differs_from_the_bulks_angstrom": 5.5, "k_mesh": [4, 4, 1], "largest_force_eV_per_angstrom": 0.045, "relaxation_settled": true, "thickest_mixed_layer_angstrom": 2.8, "contact_atoms": 41, "contact_atoms_over_3.6_angstrom_from_the_semiconductors": 18, "structure_from_the_learned_potential": {"lattice_angstrom": [[7.693, 0.0, 0.0], [0.0, 7.693, 0.0], [-3.876, -0.473, 33.229]], "species": ["Ta", "Ta", "Au", "Au", "Ta", "Ta", "Ta", "Ta", "Ta", "Ta", "Si", "Si", "Si", "Si", "Si", "Si", "Ta", "Ta", "Si", "Si", "Si", "Si", "Si", "Si", "Si", "Si", "Si", "Si", "Si", "Si", "Si", "Si", "Si", "Si", "Si", "Si", "Si", "Si", "Si", "Si", "Si", "Si", "Si", "Si", "Si", "Si", "Si", "Si", "Si", "Si", "Si", "Si", "Si", "Si", "Si", "Si", "Si", "Si", "Si", "Si", "Si", "Si", "Si", "Si", "Si", "Si", "Si", "Si", "Si", "Si", "Ta", "Si", "Ta", "Si", "Si", "Au", "Ta", "Ta", "Si", "Si", "Si", "Ta", "Ta", "Ta", "Ta", "Ta", "Au", "Ta", "Au", "Ta", "Ta", "Ta", "Ta", "Au", "Au", "Ta", "Ta", "Ta", "Ta", "Au", "Au", "Ta", "Ta", "Ta", "Ta"], "cartesian_positions_angstrom": [[4.721, 7.114, -12.753], [0.914, 3.34, -12.73], [6.573, 1.261, -11.769], [2.858, 5.117, -11.723], [2.016, 0.368, -11.62], [5.752, 4.35, -11.66], [7.754, 6.204, -11.475], [3.842, 2.409, -11.271], [4.449, 7.145, -10.08], [0.728, 3.811, -10.031], [7.739, 0.438, -9.779], [6.082, 2.608, -9.763], [4.096, 4.452, -9.525], [2.011, 6.197, -9.451], [2.194, 1.61, -9.314], [6.393, 5.538, -9.286], [4.348, 2.142, -7.99], [7.577, 1.908, -7.748], [5.699, 7.648, -7.69], [1.963, 3.75, -7.657], [1.939, -0.052, -7.508], [6.005, 4.061, -7.45], [3.849, 3.876, -6.124], [3.859, -0.005, -6.136], [0.214, 3.878, -6.052], [-0.068, -0.081, -6.161], [3.846, 5.77, -4.76], [3.846, 1.923, -4.76], [0.0, 5.77, -4.76], [0.0, 1.923, -4.76], [5.77, 1.923, -3.4], [5.77, 5.77, -3.4], [1.923, 1.923, -3.4], [1.923, 5.77, -3.4], [5.77, 3.846, -2.04], [5.77, 7.693, -2.04], [1.923, 3.846, -2.04], [1.923, 7.693, -2.04], [0.0, 0.0, -0.68], [0.0, 3.846, -0.68], [3.846, 0.0, -0.68], [3.846, 3.846, -0.68], [0.0, 1.923, 0.68], [0.0, 5.77, 0.68], [3.846, 1.923, 0.68], [3.846, 5.77, 0.68], [1.923, 5.77, 2.04], [1.923, 1.923, 2.04], [5.77, 5.77, 2.04], [5.77, 1.923, 2.04], [1.923, 7.693, 3.4], [1.923, 3.846, 3.4], [5.77, 7.693, 3.4], [5.77, 3.846, 3.4], [3.846, 3.846, 4.76], [3.846, 0.0, 4.76], [0.0, 3.846, 4.76], [0.0, 0.0, 4.76], [3.759, 5.777, 6.133], [3.92, 1.924, 6.166], [7.652, 5.76, 6.082], [7.761, 1.919, 6.109], [5.728, 6.095, 7.388], [1.981, 1.796, 7.471], [5.897, 2.088, 7.522], [1.804, 5.498, 7.502], [5.473, 4.214, 8.639], [2.035, 7.486, 8.752], [6.119, 0.154, 8.978], [1.549, 3.514, 9.019], [7.712, 5.666, 9.578], [4.008, 7.126, 9.941], [6.792, 2.732, 10.138], [3.924, 3.478, 10.278], [0.645, 0.584, 10.5], [3.048, 1.138, 11.554], [5.918, 7.508, 11.554], [1.698, 3.878, 11.605], [6.787, 4.848, 11.804], [3.771, 5.719, 11.976], [7.585, 2.05, 12.39], [1.077, 6.586, 12.545], [5.002, 2.915, 12.608], [5.7, 5.721, 13.994], [3.836, 7.665, 13.998], [1.984, 1.956, 14.056], [2.94, 4.683, 14.122], [0.094, 3.947, 14.184], [6.729, 0.746, 14.21], [1.079, 6.706, 15.259], [4.846, 2.848, 15.276], [3.864, 5.822, 16.558], [0.042, 1.943, 16.618], [6.69, 4.863, 16.586], [2.9, 0.963, 16.551], [1.948, 3.864, 16.621], [5.776, 7.724, 16.695], [0.949, 6.747, 17.857], [4.828, 2.873, 17.883], [2.946, 4.912, 19.137], [6.819, 1.062, 19.237], [0.029, 3.856, 19.083], [3.92, 7.75, 19.079], [1.976, 1.991, 19.078], [5.787, 5.795, 19.142]]}, "structure_relaxed_in_r2scan": {"lattice_angstrom": [[7.693, 0.0, 0.0], [0.0, 7.693, 0.0], [-3.852, -0.416, 33.303]], "species": ["Ta", "Ta", "Au", "Au", "Ta", "Ta", "Ta", "Ta", "Ta", "Ta", "Si", "Si", "Si", "Si", "Si", "Si", "Ta", "Ta", "Si", "Si", "Si", "Si", "Si", "Si", "Si", "Si", "Si", "Si", "Si", "Si", "Si", "Si", "Si", "Si", "Si", "Si", "Si", "Si", "Si", "Si", "Si", "Si", "Si", "Si", "Si", "Si", "Si", "Si", "Si", "Si", "Si", "Si", "Si", "Si", "Si", "Si", "Si", "Si", "Si", "Si", "Si", "Si", "Si", "Si", "Si", "Si", "Si", "Si", "Si", "Si", "Ta", "Si", "Ta", "Si", "Si", "Au", "Ta", "Ta", "Si", "Si", "Si", "Ta", "Ta", "Ta", "Ta", "Ta", "Au", "Ta", "Au", "Ta", "Ta", "Ta", "Ta", "Au", "Au", "Ta", "Ta", "Ta", "Ta", "Au", "Au", "Ta", "Ta", "Ta", "Ta"], "cartesian_positions_angstrom": [[4.772, 7.098, -12.766], [0.897, 3.281, -12.813], [6.766, 1.216, -11.739], [2.885, 5.013, -11.669], [2.008, 0.248, -11.665], [5.791, 4.259, -11.633], [7.729, 6.093, -11.442], [3.879, 2.29, -11.37], [4.37, 7.173, -10.092], [0.649, 3.611, -10.108], [7.821, 0.283, -9.711], [6.016, 2.476, -9.777], [4.124, 4.356, -9.515], [1.978, 6.042, -9.43], [2.216, 1.558, -9.446], [6.307, 5.534, -9.229], [4.279, 2.051, -8.021], [7.563, 1.928, -7.808], [5.719, 7.621, -7.708], [1.97, 3.814, -7.746], [1.96, -0.056, -7.551], [5.907, 4.034, -7.422], [3.82, 3.883, -6.132], [3.874, -0.017, -6.131], [0.187, 3.888, -6.088], [-0.049, -0.063, -6.147], [3.846, 5.77, -4.76], [3.846, 1.923, -4.76], [0.0, 5.77, -4.76], [0.0, 1.923, -4.76], [5.77, 1.923, -3.4], [5.77, 5.77, -3.4], [1.923, 1.923, -3.4], [1.923, 5.77, -3.4], [5.77, 3.846, -2.04], [5.77, 7.693, -2.04], [1.923, 3.846, -2.04], [1.923, 7.693, -2.04], [0.0, 0.0, -0.68], [0.0, 3.846, -0.68], [3.846, 0.0, -0.68], [3.846, 3.846, -0.68], [0.0, 1.923, 0.68], [0.0, 5.77, 0.68], [3.846, 1.923, 0.68], [3.846, 5.77, 0.68], [1.923, 5.77, 2.04], [1.923, 1.923, 2.04], [5.77, 5.77, 2.04], [5.77, 1.923, 2.04], [1.923, 7.693, 3.4], [1.923, 3.846, 3.4], [5.77, 7.693, 3.4], [5.77, 3.846, 3.4], [3.846, 3.846, 4.76], [3.846, 0.0, 4.76], [0.0, 3.846, 4.76], [0.0, 0.0, 4.76], [3.792, 5.786, 6.132], [3.898, 1.916, 6.17], [7.676, 5.766, 6.098], [7.735, 1.911, 6.129], [5.756, 6.121, 7.417], [1.966, 1.788, 7.507], [5.85, 2.089, 7.54], [1.843, 5.485, 7.519], [5.409, 4.202, 8.624], [2.013, 7.474, 8.805], [6.111, 0.11, 9.064], [1.607, 3.551, 9.028], [7.665, 5.578, 9.632], [3.943, 7.122, 10.107], [6.728, 2.699, 10.118], [3.935, 3.419, 10.309], [0.604, 0.602, 10.534], [2.995, 1.174, 11.653], [5.956, 7.404, 11.586], [1.657, 3.847, 11.58], [6.786, 4.77, 11.854], [3.706, 5.658, 12.058], [7.433, 2.112, 12.416], [1.046, 6.515, 12.554], [4.899, 3.007, 12.667], [5.668, 5.697, 13.988], [3.743, 7.591, 14.131], [1.871, 1.903, 14.141], [2.853, 4.592, 14.178], [0.041, 3.933, 14.224], [6.678, 0.714, 14.216], [1.062, 6.731, 15.305], [4.76, 2.78, 15.356], [3.768, 5.818, 16.569], [-0.011, 1.898, 16.641], [6.608, 4.846, 16.622], [2.828, 0.996, 16.67], [1.882, 3.83, 16.725], [5.712, 7.69, 16.732], [0.857, 6.7, 17.938], [4.831, 2.879, 17.92], [2.916, 4.844, 19.18], [6.739, 0.994, 19.252], [-0.014, 3.786, 19.117], [3.844, 7.647, 19.09], [1.845, 1.879, 19.221], [5.774, 5.736, 19.271]]}}, {"contact_face": "(210)", "contact_strains_percent": [4.4, -6.6], "area_angstrom2": 59.2, "formula": "Au11Si67Ta34", "electron_barrier_eV": 0.37, "hole_barrier_eV": 0.75, "interface_energy_J_per_m2": 0.6, "depth_of_the_deepest_atom_whose_bonding_differs_from_the_bulks_angstrom": 3.4, "k_mesh": [6, 4, 1], "largest_force_eV_per_angstrom": 0.106, "relaxation_settled": true, "thickest_mixed_layer_angstrom": 2.4, "contact_atoms": 45, "contact_atoms_over_3.6_angstrom_from_the_semiconductors": 22, "structure_from_the_learned_potential": {"lattice_angstrom": [[3.846, 3.846, 0.0], [-7.693, 7.693, 0.0], [4.246, -1.063, 35.013]], "species": ["Ta", "Au", "Ta", "Ta", "Ta", "Ta", "Ta", "Au", "Ta", "Ta", "Ta", "Si", "Au", "Ta", "Ta", "Si", "Si", "Si", "Si", "Si", "Si", "Si", "Si", "Si", "Si", "Si", "Si", "Si", "Si", "Si", "Si", "Si", "Si", "Si", "Si", "Si", "Si", "Si", "Si", "Si", "Si", "Si", "Si", "Si", "Si", "Si", "Si", "Si", "Si", "Si", "Si", "Si", "Si", "Si", "Si", "Si", "Si", "Si", "Si", "Si", "Si", "Si", "Si", "Si", "Si", "Si", "Si", "Si", "Si", "Si", "Si", "Si", "Si", "Si", "Si", "Ta", "Si", "Si", "Si", "Si", "Ta", "Ta", "Au", "Si", "Ta", "Ta", "Si", "Au", "Ta", "Ta", "Ta", "Ta", "Au", "Ta", "Ta", "Au", "Ta", "Ta", "Ta", "Ta", "Au", "Ta", "Ta", "Au", "Ta", "Ta", "Ta", "Ta", "Au", "Ta", "Ta", "Au"], "cartesian_positions_angstrom": [[-5.686, 5.924, -15.201], [-3.008, 7.058, -14.573], [1.751, 4.229, -14.55], [-0.176, 2.36, -14.493], [-4.958, 9.156, -14.468], [-1.041, 5.179, -14.38], [-4.093, 4.418, -13.93], [-7.116, 7.588, -13.511], [-2.471, 2.845, -12.648], [-2.732, 8.859, -12.456], [-4.669, 6.944, -12.235], [2.586, 4.548, -12.078], [0.055, 3.988, -11.989], [-2.017, 5.974, -11.887], [-5.502, 9.701, -11.797], [-4.266, 4.342, -11.368], [-6.999, 7.219, -10.944], [-0.136, 2.049, -10.442], [0.103, 5.882, -10.303], [-3.83, 8.612, -10.062], [-3.936, 6.193, -9.829], [1.899, 1.899, -8.995], [-1.831, 5.832, -8.867], [-1.886, 1.972, -8.849], [-2.063, 9.535, -8.698], [1.957, 3.823, -7.568], [-5.864, 7.716, -7.506], [-1.892, 3.886, -7.51], [-1.884, 7.658, -7.37], [-0.036, 0.008, -6.112], [0.038, 3.846, -6.158], [0.056, 7.699, -6.096], [-3.89, 7.68, -6.134], [0.0, 1.923, -4.76], [0.0, 5.77, -4.76], [-3.846, 5.77, -4.76], [-3.846, 9.616, -4.76], [-5.77, 5.77, -3.4], [1.923, 1.923, -3.4], [-1.923, 1.923, -3.4], [-1.923, 5.77, -3.4], [-5.77, 7.693, -2.04], [1.923, 3.846, -2.04], [-1.923, 3.846, -2.04], [-1.923, 7.693, -2.04], [0.0, 7.693, -0.68], [-3.846, 7.693, -0.68], [0.0, 0.0, -0.68], [0.0, 3.846, -0.68], [-3.846, 5.77, 0.68], [-3.846, 9.616, 0.68], [0.0, 1.923, 0.68], [0.0, 5.77, 0.68], [-1.923, 1.923, 2.04], [-1.923, 5.77, 2.04], [-1.923, 9.616, 2.04], [-5.77, 9.616, 2.04], [-1.923, 3.846, 3.4], [-1.923, 7.693, 3.4], [-5.77, 7.693, 3.4], [1.923, 3.846, 3.4], [0.0, 0.0, 4.76], [0.0, 3.846, 4.76], [-3.846, 3.846, 4.76], [-3.846, 7.693, 4.76], [0.092, 1.959, 6.187], [-0.136, 5.728, 6.074], [-4.002, 5.794, 6.02], [-3.792, 9.596, 6.155], [-2.113, 5.727, 7.251], [-5.664, 9.47, 7.512], [-5.743, 5.775, 7.547], [-1.066, 2.492, 8.173], [0.512, 5.941, 8.338], [-1.3, 7.562, 8.493], [-2.668, 4.4, 9.376], [-5.563, 7.593, 8.991], [2.248, 2.991, 9.492], [-0.068, 3.925, 9.7], [-3.235, 6.92, 9.892], [2.063, 5.436, 10.59], [-1.482, 8.932, 10.688], [-3.466, 10.97, 10.822], [0.782, 1.881, 10.963], [-0.768, 6.11, 10.943], [-4.696, 8.449, 11.411], [-2.606, 3.971, 11.802], [-0.03, 3.696, 12.364], [-3.22, 6.534, 12.492], [-2.405, 9.744, 13.175], [1.544, 5.78, 13.357], [2.476, 2.944, 13.358], [-0.654, 7.677, 13.391], [0.492, 1.03, 13.41], [-1.734, 5.07, 14.061], [-4.629, 8.066, 14.402], [-0.072, 3.445, 15.146], [-4.125, 5.567, 15.727], [-3.075, 10.361, 15.656], [-2.206, 7.518, 15.741], [2.631, 4.606, 15.744], [0.678, 6.586, 15.718], [1.53, 1.92, 16.313], [-1.553, 4.993, 16.936], [-4.658, 7.955, 17.445], [-0.935, 2.423, 18.09], [0.058, 7.232, 18.147], [1.002, 4.353, 18.081], [-1.989, 9.097, 18.126], [3.848, 3.443, 18.144], [-3.137, 6.436, 18.727], [1.598, 1.844, 19.292]]}, "structure_relaxed_in_r2scan": {"lattice_angstrom": [[3.846, 3.846, 0.0], [-7.693, 7.693, 0.0], [4.247, -1.122, 35.032]], "species": ["Ta", "Au", "Ta", "Ta", "Ta", "Ta", "Ta", "Au", "Ta", "Ta", "Ta", "Si", "Au", "Ta", "Ta", "Si", "Si", "Si", "Si", "Si", "Si", "Si", "Si", "Si", "Si", "Si", "Si", "Si", "Si", "Si", "Si", "Si", "Si", "Si", "Si", "Si", "Si", "Si", "Si", "Si", "Si", "Si", "Si", "Si", "Si", "Si", "Si", "Si", "Si", "Si", "Si", "Si", "Si", "Si", "Si", "Si", "Si", "Si", "Si", "Si", "Si", "Si", "Si", "Si", "Si", "Si", "Si", "Si", "Si", "Si", "Si", "Si", "Si", "Si", "Si", "Ta", "Si", "Si", "Si", "Si", "Ta", "Ta", "Au", "Si", "Ta", "Ta", "Si", "Au", "Ta", "Ta", "Ta", "Ta", "Au", "Ta", "Ta", "Au", "Ta", "Ta", "Ta", "Ta", "Au", "Ta", "Ta", "Au", "Ta", "Ta", "Ta", "Ta", "Au", "Ta", "Ta", "Au"], "cartesian_positions_angstrom": [[-5.749, 5.969, -15.214], [-3.075, 7.131, -14.572], [1.734, 4.27, -14.56], [-0.232, 2.432, -14.626], [-4.942, 9.276, -14.47], [-1.108, 5.198, -14.423], [-4.121, 4.483, -13.959], [-7.074, 7.739, -13.525], [-2.437, 2.912, -12.688], [-2.813, 8.908, -12.448], [-4.693, 6.949, -12.206], [2.578, 4.584, -12.081], [0.069, 4.091, -12.007], [-2.093, 5.953, -11.924], [-5.513, 9.739, -11.724], [-4.289, 4.317, -11.426], [-7.07, 7.298, -10.98], [-0.18, 2.172, -10.5], [0.092, 5.973, -10.325], [-3.833, 8.558, -10.037], [-3.929, 6.138, -9.822], [1.944, 1.888, -8.978], [-1.828, 5.803, -8.849], [-1.888, 1.968, -8.862], [-2.072, 9.507, -8.703], [1.959, 3.817, -7.568], [-5.872, 7.699, -7.508], [-1.894, 3.862, -7.496], [-1.886, 7.637, -7.368], [-0.039, 0.008, -6.108], [0.039, 3.843, -6.154], [0.05, 7.695, -6.087], [-3.899, 7.676, -6.136], [0.0, 1.923, -4.76], [0.0, 5.77, -4.76], [-3.846, 5.77, -4.76], [-3.846, 9.616, -4.76], [-5.77, 5.77, -3.4], [1.923, 1.923, -3.4], [-1.923, 1.923, -3.4], [-1.923, 5.77, -3.4], [-5.77, 7.693, -2.04], [1.923, 3.846, -2.04], [-1.923, 3.846, -2.04], [-1.923, 7.693, -2.04], [0.0, 7.693, -0.68], [-3.846, 7.693, -0.68], [0.0, 0.0, -0.68], [0.0, 3.846, -0.68], [-3.846, 5.77, 0.68], [-3.846, 9.616, 0.68], [0.0, 1.923, 0.68], [0.0, 5.77, 0.68], [-1.923, 1.923, 2.04], [-1.923, 5.77, 2.04], [-1.923, 9.616, 2.04], [-5.77, 9.616, 2.04], [-1.923, 3.846, 3.4], [-1.923, 7.693, 3.4], [-5.77, 7.693, 3.4], [1.923, 3.846, 3.4], [0.0, 0.0, 4.76], [0.0, 3.846, 4.76], [-3.846, 3.846, 4.76], [-3.846, 7.693, 4.76], [0.07, 1.951, 6.18], [-0.103, 5.732, 6.093], [-4.002, 5.796, 6.015], [-3.8, 9.6, 6.149], [-2.098, 5.799, 7.221], [-5.678, 9.47, 7.508], [-5.744, 5.796, 7.533], [-1.101, 2.602, 8.115], [0.508, 5.972, 8.378], [-1.311, 7.589, 8.497], [-2.628, 4.45, 9.333], [-5.504, 7.6, 8.986], [2.276, 2.993, 9.48], [-0.074, 3.863, 9.748], [-3.237, 6.929, 9.917], [2.071, 5.436, 10.544], [-1.485, 8.947, 10.686], [-3.436, 11.026, 10.813], [0.771, 1.896, 10.945], [-0.772, 6.141, 10.837], [-4.637, 8.514, 11.387], [-2.578, 3.995, 11.766], [0.102, 3.787, 12.32], [-3.269, 6.532, 12.502], [-2.474, 9.669, 13.182], [1.624, 5.849, 13.343], [2.508, 2.926, 13.408], [-0.652, 7.664, 13.358], [0.475, 1.069, 13.411], [-1.7, 5.086, 14.023], [-4.714, 8.019, 14.408], [-0.118, 3.401, 15.135], [-4.096, 5.509, 15.7], [-3.091, 10.334, 15.656], [-2.243, 7.538, 15.728], [2.6, 4.576, 15.739], [0.685, 6.584, 15.73], [1.496, 1.918, 16.342], [-1.529, 5.026, 16.92], [-4.634, 7.974, 17.423], [-1.016, 2.434, 18.066], [0.042, 7.24, 18.127], [0.976, 4.32, 18.103], [-1.957, 9.147, 18.102], [3.752, 3.398, 18.129], [-3.147, 6.444, 18.713], [1.485, 1.761, 19.291]]}}], "notes_on_the_results": {"notes": ["at electron barriers under 0.11 eV the Fermi level is inside r²SCAN's own conduction band, whose electrons may hold the barrier up", "in all of its cells the two crystals have mixed, so the interface isn't abrupt: the barrier there is that of the mixed layer found, and not of the contact's own crystal and face, and the interface energy includes the heat of that reaction, as far as this thin cell and short search let it go"]}, "run_times": ["structure search with the learned potential PET-MAD, 2 runs (105 to 112 atoms): 980 to 983 s each on 16 vCPUs (AMD EPYC).", "r²SCAN relaxation in our DFT code, 2 runs (105 to 112 atoms): 167 to 335 s each on 16 vCPUs (AMD EPYC, Intel Xeon).", "r²SCAN single point in our DFT code (105 atoms): 357 s on 16 vCPUs (AMD EPYC).", "r²SCAN single point in our DFT code (112 atoms): 118 s on 16 vCPUs (AMD EPYC)."]}